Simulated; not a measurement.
{"subject": "a clean grain boundary", "material": "Ru (hcp)", "boundary": "(30-35)[1-210] symmetric tilt boundary", "method": "Plane-wave PAW DFT in our DFT code, at 0 K, without vibrations or spin–orbit coupling. The cell is a periodic bicrystal of 96 atoms, with two equivalent boundaries about 14 Å apart. r²SCAN relaxed its atoms (to 0.01 eV/Å, from a shaken start in place of the program's test for saddles) and its third vector, with the other two held at r²SCAN's bulk lattice. The boundary's energy is the bicrystal's excess over the perfect crystal, on the same k-points in the plane. The work of separation is the energy to part one boundary into two faces in the same repeat, so it has no plastic work and no larger reconstruction. The faces are as the cut leaves them, and may keep part of the boundary. r²SCAN relaxed the faces on a coarser mesh, and their energy is on the bicrystal's. The values in PBEsol and RPBE are single points on r²SCAN's structures, scaled evenly to each method's own bulk volume. The bicrystal's mesh has 72 k-points, a Gaussian smearing of 0.15 eV is extrapolated to none, and the smooth cutoff's middle is 450 eV in r²SCAN, 450 eV in PBEsol and 450 eV in RPBE. The search for lower electronic states was on for these energies.", "search": "Potentials only proposed the structures. 2,464 trials, many with annealing, varied the grains' slide and the boundary's number of atoms, in repeats of up to 2 coincidence cells. Most ran on the learned potential NEP89, and the learned potential PET-MAD ranked the best. The first two searches, which were independent, ended on the same energy. r²SCAN relaxed 3 candidates, and this is the lowest that ended soundly, or the simplest within 0.003 J/m² plus 0.7% of it. The cut is the weakest that the potential found among 70 flat and wavy ones, with the two weakest compared in r²SCAN.", "lab_check": "This sort missed its lab check, of clean boundaries in metals. The median of three of our higher-energy boundaries stood for a polycrystal. The energies were measured hot, and ours are at 0 K. Works of separation are unchecked.", "our_tests": "These are of samples from all our crystals. Of 62 boundaries searched again, about three times as long and from other seeds, 4 fell by 3 to 5% in energy and no other by over 1%. In 30, grains 1.7 times as thick changed the energy by 1.3% on average (at most 6.5%), and the excess volume by 0.03 Å (10% of its mean). Relaxing 13 again, with no symmetry and the program's own tolerances and test for saddles, left 12 within 0.5%, while one grain of the other transformed. On six, VASP's r²SCAN was within 3% of our DFT code's in the work of separation, and in the energy within 4%, or 0.003 J/m² for a twin of 0.02.", "geometry": {"relation": "The upper grain is the lower one turned by 180° about the boundary's normal.", "disorientation_deg": 85, "lower_grain's_directions": {"x": "[1-210]", "y": "[50-5-6]"}, "r²SCAN_lattice_constants_A": [2.704, 2.704, 4.262], "in_series": ["symmetric tilt about [1-210], at 95° (the tilt angle, which is 0° on (0001))"]}, "boundary_energy_J_m2": {"r²SCAN": 1.743, "PBEsol": 1.834, "RPBE": 1.581}, "work_of_separation_J_m2": {"r²SCAN": 5.12, "PBEsol": 5.49, "RPBE": 4.29}, "agreement": "The methods agree on the sign of the boundary's energy, and span 15% of r²SCAN's value. The methods agree on the sign of the work of separation, and span 23% of r²SCAN's value.", "r²SCAN_form": {"about": "A bond joins atoms within 3.24 Å. An atom is disturbed if its nearest shells, of twelve or more atoms, lie, as a root mean square, over a tenth of the shortest bond from their places in either grain. A hole's radius is the distance from its middle to the nearest nucleus. Counts are for one boundary.", "excess_volume_A3_per_A2": 0.18, "repeat_in_coincidence_cells": 1, "repeat's_area_A2": 46.9, "the_boundary's_plane_is": "no mirror or glide plane", "disturbed_atoms_per_nm2": 29.9, "net_bonds_missing_per_nm2": 6.4, "bonds_cut_in_separation_per_nm2": 51.2, "shortest_distances_A": {"bicrystal": {"Ru–Ru": 2.37}, "bulk": {"Ru–Ru": 2.64}}, "roomiest_hole's_radius_A": {"bicrystal": 1.98, "bulk": 1.89}}, "r²SCAN_sites": {"about": "The 12 most disturbed of the boundary's unlike sites, and then the bulk's.", "columns": ["element", "height_over_the_boundary_A", "in_each_repeat", "bonds", "shortest_bond_A", "mean_bond_A", "voronoi_volume_A3", "bader_charge_e"], "rows": [["Ru", 1.47, 1, 10, 2.6, 2.69, 15.2, 0.0], ["Ru", -0.3, 1, 11, 2.58, 2.69, 14.4, -0.03], ["Ru", 2.87, 1, 11, 2.48, 2.6, 12.7, -0.02], ["Ru", 0.63, 1, 12, 2.6, 2.74, 14.4, -0.03], ["Ru", 0.97, 1, 11, 2.37, 2.6, 12.8, -0.02], ["Ru", -2.13, 1, 11, 2.49, 2.62, 13.1, -0.02], ["Ru", 3.13, 1, 13, 2.58, 2.76, 14.2, 0.01], ["Ru", -0.17, 1, 13, 2.6, 2.76, 14.1, 0.0], ["Ru", -3.45, 1, 11, 2.54, 2.63, 13.2, -0.02], ["Ru", -1.39, 1, 10, 2.59, 2.66, 14.8, 0.02], ["Ru", -2.16, 1, 13, 2.63, 2.78, 14.8, -0.01], ["Ru", -3.43, 1, 13, 2.6, 2.77, 14.6, 0.0], ["Ru", "bulk", null, 12, 2.64, 2.67, 13.5, 0.0]]}, "r²SCAN_other_forms": [{"repeat_in_coincidence_cells": 1, "boundary_energy_J_m2": 1.75, "excess_volume_A3_per_A2": 0.15}, {"repeat_in_coincidence_cells": 1, "boundary_energy_J_m2": 1.763, "excess_volume_A3_per_A2": 0.16}], "r²SCAN_structure": {"about": "The relaxed bicrystal, in Cartesian Å. One boundary lies at z = 14.00, and the other at about 0.", "cell": [[2.704, 0.0, 0.0], [-1.352, 17.338, 0.0], [0.0, 0.0, 27.999]], "atoms": ["Ru 0.00 13.03 0.04", "Ru 0.00 2.40 0.63", "Ru 1.35 4.66 0.97", "Ru 1.35 10.98 1.09", "Ru 1.35 8.34 1.44", "Ru 1.35 17.28 1.47", "Ru 1.35 14.65 1.80", "Ru 0.00 6.33 2.46", "Ru 0.00 12.61 2.71", "Ru 0.00 3.72 2.87", "Ru 1.35 1.55 3.13", "Ru 0.00 9.99 3.14", "Ru 0.00 16.31 3.49", "Ru 1.35 7.94 4.09", "Ru 1.35 14.23 4.44", "Ru 1.35 5.31 4.46", "Ru 1.35 11.60 4.80", "Ru 0.00 0.60 5.27", "Ru 0.00 3.18 5.29", "Ru 0.00 9.52 5.77", "Ru 0.00 6.89 6.12", "Ru 0.00 15.86 6.13", "Ru 0.00 13.23 6.48", "Ru 1.35 4.76 6.97", "Ru 1.35 2.12 7.19", "Ru 1.35 11.13 7.42", "Ru 1.35 8.49 7.80", "Ru 0.00 0.06 7.94", "Ru 1.35 14.80 8.21", "Ru 0.00 6.40 8.68", "Ru 0.00 3.67 8.97", "Ru 0.00 12.71 9.10", "Ru 0.00 10.05 9.41", "Ru 1.35 1.64 9.81", "Ru 0.00 16.41 9.95", "Ru 1.35 5.21 10.55", "Ru 1.35 7.81 10.57", "Ru 1.35 14.38 10.79", "Ru 1.35 11.75 11.12", "Ru 0.00 0.59 11.78", "Ru 0.00 3.22 11.83", "Ru 0.00 9.66 11.87", "Ru 0.00 6.06 12.52", "Ru 0.00 15.89 12.61", "Ru 0.00 13.29 12.68", "Ru 1.35 8.06 13.41", "Ru 1.35 1.75 13.70", "Ru 1.35 10.71 13.83", "Ru 1.35 4.31 14.04", "Ru 1.35 14.94 14.63", "Ru 0.00 12.67 14.97", "Ru 0.00 6.36 15.09", "Ru 0.00 8.99 15.44", "Ru 0.00 0.06 15.47", "Ru 0.00 2.68 15.80", "Ru 1.35 11.01 16.46", "Ru 1.35 4.73 16.71", "Ru 1.35 13.61 16.87", "Ru 0.00 15.79 17.13", "Ru 1.35 7.34 17.14", "Ru 1.35 1.03 17.49", "Ru 0.00 9.40 18.09", "Ru 0.00 3.11 18.44", "Ru 0.00 12.03 18.46", "Ru 0.00 5.74 18.80", "Ru 1.35 16.74 19.27", "Ru 1.35 14.16 19.29", "Ru 1.35 7.82 19.76", "Ru 1.35 10.45 20.12", "Ru 1.35 1.48 20.13", "Ru 1.35 4.11 20.48", "Ru 0.00 12.57 20.97", "Ru 0.00 15.22 21.19", "Ru 0.00 6.21 21.42", "Ru 0.00 8.84 21.80", "Ru 1.35 17.28 21.94", "Ru 0.00 2.54 22.21", "Ru 1.35 10.94 22.68", "Ru 1.35 13.67 22.97", "Ru 1.35 4.62 23.10", "Ru 1.35 7.29 23.41", "Ru 0.00 15.70 23.81", "Ru 1.35 0.93 23.95", "Ru 0.00 12.13 24.55", "Ru 0.00 9.53 24.57", "Ru 0.00 2.96 24.79", "Ru 0.00 5.59 25.12", "Ru 1.35 16.75 25.78", "Ru 1.35 14.12 25.83", "Ru 1.35 7.68 25.87", "Ru 1.35 11.28 26.52", "Ru 1.35 1.45 26.61", "Ru 1.35 4.04 26.68", "Ru 0.00 9.28 27.41", "Ru 0.00 15.59 27.70", "Ru 0.00 6.63 27.83"]}, "notes_on_the_results": {"doubts": ["In r²SCAN the cleaved cell is spin-polarised."]}, "run_times": ["search for the boundary's low forms, on the learned potential NEP89 (in LAMMPS) and the learned potential PET-MAD, 2 runs: 724 to 1,095 s each on 16 vCPUs (AMD EPYC, Intel Xeon).", "r²SCAN relaxation of the bulk, in our DFT code (2 atoms): 21 s on 16 vCPUs (AMD EPYC).", "r²SCAN relaxation of one form of the boundary, with single points of it and of the perfect crystal, in our DFT code, 3 runs (94 to 98 atoms): 350 to 614 s each on 16 vCPUs (AMD EPYC).", "r²SCAN single points of the bicrystal and the perfect crystal, in our DFT code, 3 runs (94 to 98 atoms): 3,630 to 4,380 s each on 16 vCPUs (AMD EPYC).", "search for the weakest cut, on the learned potential PET-MAD (96 atoms): 83 s on 16 vCPUs (AMD EPYC).", "r²SCAN relaxation and single point of the cleaved cell, in our DFT code, 2 runs (96 atoms): 3,064 to 7,796 s each on 32 vCPUs (AMD EPYC).", "PBEsol relaxation of the bulk, in our DFT code (2 atoms): 17 s on 16 vCPUs (AMD EPYC).", "PBEsol single points of the bicrystal and the perfect crystal, in our DFT code (96 atoms): 1,255 s on 16 vCPUs (AMD EPYC).", "PBEsol single point of the cleaved cell, in our DFT code (96 atoms): 818 s on 32 vCPUs (AMD EPYC).", "RPBE relaxation of the bulk, in our DFT code (2 atoms): 17 s on 16 vCPUs (AMD EPYC).", "RPBE single points of the bicrystal and the perfect crystal, in our DFT code (96 atoms): 1,538 s on 16 vCPUs (AMD EPYC).", "RPBE single point of the cleaved cell, in our DFT code (96 atoms): 2,651 s on 32 vCPUs (Intel Xeon)."]}